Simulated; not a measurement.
{"formula": "LiMgAlH6", "space_group": "P321", "property": "second-order optical susceptibility", "method": {"name": "r²SCAN perturbation theory to third order, for the electrons at low frequency with the ions held", "program": "The DFT code, with our own scripts for the figures over directions", "known_error": "In our tests on 17 crystals with gaps over 1.5 eV in r²SCAN, a main entry was typically 15% from the one measured with infrared light and at worst 3 times it, in NaNO₂, and small entries were far rougher."}, "notes": ["The response has local fields but no excitons, and keeps r²SCAN's own gap, which is about 4.1 eV on its k-mesh, though a mesh can miss the band edges.", "d is half of χ⁽²⁾, in Voigt's notation with x along a and z along c. Symmetry, and Kleinman's at low frequency, gives the entries that aren't listed, and all change sign in the inverted crystal.", "A powder's d is Kurtz and Perry's root mean square over orientations, which ignores phase matching. The largest d is a size, without its sign.", "Miller's ratio is the powder's d over the cube of the mean linear susceptibility.", "The remaining notes are on the crystal's structure and ground state.", "The gap in r²SCAN is typically 20 to 30% too narrow, by our tests."], "values": {"powder_d_pm_per_V": 0.33, "largest_d_with_pump_and_harmonic_polarised_alike_pm_per_V": 0.47, "light_polarised_for_that_d": "along a", "d_pm_per_V": {"d11": 0.47}, "refractive_indices_for_light_polarised": {"across c": 1.947, "along c": 1.913}, "miller_ratio_pm_per_V": 0.016}, "structure": {"cell": {"a": 7.949, "c": 4.348}, "sites": [["Li", "3e", 0.2955, 0, 0], ["Mg", "3f", 0.6374, 0, 0.5], ["Al", "1b", 0, 0, 0.5], ["Al", "2d", "1/3", "2/3", 0.0034], ["H", "6g", 0.0941, 0.8852, 0.2812], ["H", "6g", 0.127, 0.5461, 0.2294], ["H", "6g", 0.2222, 0.7625, 0.7789]], "relaxed_in": "r²SCAN", "starting_structure": "a calculated one from the Materials Project"}, "ground_state": {"method": "r²SCAN", "program": "dft", "energy_above_hull_meV_per_atom": 0, "magnetic_order": "none"}, "run_times": {"this_property": ["r²SCAN DFPT Raman tensors and χ⁽²⁾ with their ground state (27 atoms, 16 k-points, 112-point k-mesh for the density and further k-points of its own for the field's response): 46 s on 16 vCPUs (AMD EPYC)."]}}